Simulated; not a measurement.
{"formula": "NiP3O9", "space_group": "P-1", "property": "magnetic ground state among collinear orders", "method": {"name": "r²SCAN+U (U = 2.4 eV on Ni)", "program": "dft", "known_error": "On oxides and halides with a U in our tests, it told rightly whether a magnet has a net moment or is an antiferromagnet in 158 of 184, missed measured ordered moments by 0.3 μB on average, and gave an order to 10 of 11 that really have none. Its competing phases and elements may have used any of our builds. Put on one zero, their energies agreed within 0.13 meV per atom in nine of ten, but about one magnetic run in fifty ended in another state."}, "notes": ["The moments are spins alone, and a site's is that within a sphere whose radius is about 0.4 of its atom's shortest bond.", "A label such as O2 counts that element's sites, in the structure's order.", "In our tests on oxides, the gap in r²SCAN with a U missed measured ones by 0.5 eV on average, and was about as often too wide as too narrow."], "caution": "Some of these results are doubtful; see the notes after them.", "values": {"magnetic_order": "antiferromagnetic", "kind_of_order_is_decided_in_this_method": true, "net_moment_μB_per_formula_unit": 0.0, "site_moments_μB": {"Ni": [1.81, -1.81], "O2": [0.03, -0.03], "O3": [0.27, -0.27], "O4": [0.05, -0.05], "O9": [0.39, -0.39]}, "list_of_orders": [{"order": "the ground state's order (spins opposed in none of the Ni–Ni pairs at 3.21 Å, all at 5.26 Å, all at 5.37 Å and all at 5.83 Å)", "energy_meV_per_magnetic_atom": -5.2}, {"order": "spins opposed in all of the Ni–Ni pairs at 3.21 Å, none at 5.26 Å, all at 5.37 Å and all at 5.83 Å", "energy_meV_per_magnetic_atom": -4.0}, {"order": "spins opposed in none of the Ni–Ni pairs at 3.21 Å, all at 5.26 Å, none at 5.37 Å and all at 5.83 Å", "energy_meV_per_magnetic_atom": -3.0}, {"order": "spins opposed in all of the Ni–Ni pairs at 3.21 Å, none at 5.26 Å, none at 5.37 Å and all at 5.83 Å", "energy_meV_per_magnetic_atom": -2.4}, {"order": "parallel spins", "energy_meV_per_magnetic_atom": 0}]}, "structure": {"cell": {"a": 6.505, "b": 6.957, "c": 7.311, "alpha": 75.08, "beta": 86.63, "gamma": 88.52}, "sites": [["Ni", "2i", 0.1362, 0.0878, 0.1348], ["P", "2i", 0.1272, 0.7614, 0.5449], ["P", "2i", 0.3098, 0.3866, 0.7579], ["P", "2i", 0.3548, 0.9676, 0.7777], ["O", "2i", 0.0575, 0.2415, 0.3263], ["O", "2i", 0.1123, 0.8282, 0.3367], ["O", "2i", 0.1579, 0.3405, 0.9264], ["O", "2i", 0.1739, 0.9318, 0.9207], ["O", "2i", 0.2228, 0.5378, 0.5805], ["O", "2i", 0.3106, 0.8802, 0.6042], ["O", "2i", 0.3565, 0.2032, 0.6725], ["O", "2i", 0.4399, 0.0968, 0.156], ["O", "2i", 0.4981, 0.535, 0.182]], "relaxed_in": "r²SCAN+U (U = 2.4 eV on Ni)", "starting_structure": "a calculated one from the Alexandria database"}, "ground_state": {"method": "r²SCAN+U", "program": "dft", "energy_above_hull_meV_per_atom": 90}, "notes_on_the_results": {"notes": ["By their coarse meshes of k-points, the list's energies can be several meV off.", "Another structure of this formula, one from the Materials Project in space group P1, lies 29 meV per atom below the crystal.", "Spins are parallel out to 3.21 Å, and opposed in all of the Ni–Ni pairs at 5.26 Å and in all at 5.37 Å. The spins form (1 −1 1) layers 1.3 to 2.3 Å apart, two up and two down.", "This is the lowest state found from 17 collinear starts. The list's distances and energies, per Ni, are from rougher runs with fewer k-points, on the structure relaxed from parallel spins. With the full k-points, and relaxed only where that promised a gain, this state lies 5.1 meV per Ni below parallel spins. Relaxing this order promised next to no gain, so its structure is the one to which the parallel start relaxed. The list leaves out further states, from −2.1 up."]}}